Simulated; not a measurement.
{"material": "amorphous Al₃₄Sn₃₂In₂₀Ga₁₄ oxide", "nominal_atomic_percent": {"Al": 12.78, "Ga": 5.26, "In": 7.52, "O": 62.41, "Sn": 12.03}, "how_its_cells_were_made": "The learned potential PET-MAD-S 1.6 cooled 6 melts of about 100 atoms (starting temperature 3400 to 4000 K) at 75 to 88 K/ps, with its pressure corrected to DFT's, to 45% of their starting temperature, and then to 300 K in a few ps. VASP, in r²SCAN+rVV10 without spin, then relaxed each glass's atoms and volume at 0 K. Springs kept the hot anions from pairing. So fast a quench leaves more disorder than a real glass has, and the composition may really crystallise or unmix.", "cell": "Number 4 of 6. One cell's values scatter about the glass's.", "atoms_in_the_cell": {"Al": 12, "Ga": 5, "In": 7, "O": 60, "Sn": 12}, "structure": {"method": "A learned potential's quench, last relaxed in r²SCAN+rVV10 by our DFT code.", "cubic_cell_side_angstrom": 10.57, "positions_angstrom": {"Al": [[0.2, 0.42, 6.61], [0.7, 4.91, 6.87], [1.08, 3.48, 4.06], [0.31, 6.06, 1.92], [8.8, 7.09, 9.94], [8.21, 5.83, 7.12], [4.86, 2.93, 9.86], [3.54, 1.24, 4.34], [8.78, 9.87, 8.63], [6.49, 0.74, 10.51], [9.41, 2.94, 7.16], [5.07, 4.46, 7.54]], "Ga": [[0.02, 7.95, 6.64], [6.02, 9.43, 8.7], [3.57, 0.02, 0.36], [2.45, 7.62, 1.22], [9.15, 1.54, 4.09]], "In": [[8.03, 9.22, 5.5], [2.4, 6.05, 4.59], [6.28, 1.42, 6.87], [2.87, 3.44, 1.62], [7.65, 6.86, 3.62], [6.33, 0.87, 3.33], [2.1, 2.09, 8.67]], "O": [[4.19, 7.03, 0.3], [10.22, 0.24, 8.31], [1.33, 4.97, 3.08], [8.68, 8.08, 0.93], [2.82, 9.44, 1.59], [4.41, 0.7, 5.97], [3.2, 7.18, 2.95], [6.46, 5.78, 6.9], [8.01, 2.6, 8.09], [10.0, 3.16, 3.59], [6.95, 7.8, 9.59], [5.72, 3.36, 6.27], [4.49, 10.56, 3.29], [7.13, 4.86, 3.84], [2.36, 2.39, 3.47], [0.73, 7.76, 2.25], [7.47, 0.71, 5.08], [10.11, 9.55, 5.86], [3.45, 8.14, 5.45], [6.35, 7.95, 5.03], [9.69, 8.29, 8.83], [1.84, 0.96, 6.91], [9.44, 4.63, 6.58], [6.47, 2.46, 0.16], [2.33, 10.38, 4.68], [10.12, 0.32, 3.2], [4.1, 4.42, 0.09], [5.23, 9.76, 10.5], [3.85, 3.14, 8.35], [9.33, 5.78, 2.77], [1.56, 2.99, 10.56], [3.99, 1.8, 0.52], [1.6, 4.05, 5.63], [1.33, 5.44, 8.52], [9.84, 1.76, 5.92], [10.05, 6.06, 0.25], [5.94, 4.2, 9.02], [4.94, 2.31, 3.9], [4.31, 5.55, 5.3], [4.68, 8.8, 7.61], [9.29, 3.47, 0.41], [1.86, 5.59, 0.75], [0.14, 10.06, 0.46], [8.55, 8.68, 3.52], [6.14, 7.31, 2.15], [8.5, 5.58, 8.89], [0.94, 6.5, 6.02], [7.76, 2.3, 2.96], [2.55, 0.09, 9.39], [4.06, 5.97, 7.85], [0.27, 3.25, 8.18], [8.83, 7.29, 6.38], [6.91, 10.54, 1.62], [1.53, 8.85, 7.48], [2.0, 7.82, 9.97], [5.66, 0.86, 8.78], [7.16, 4.94, 0.95], [4.42, 4.63, 2.69], [7.45, 9.83, 7.44], [7.77, 10.29, 9.94]], "Sn": [[8.5, 4.02, 2.38], [6.79, 8.69, 0.85], [5.4, 4.12, 4.42], [7.68, 3.81, 9.77], [5.07, 7.18, 6.37], [3.0, 6.05, 9.53], [5.3, 5.67, 1.25], [0.93, 9.4, 9.38], [9.93, 9.29, 2.1], [3.1, 9.89, 6.65], [0.31, 4.42, 10.0], [3.31, 9.05, 3.56]]}}, "density": {"method": "The volume that VASP's r²SCAN+rVV10 gave after the learned potential's quench.", "known_error": "It was 4% from the measured density (root mean square) in 45 oxide glasses and dense films.", "g_per_cm3": 5.43}, "thermal_conductivity": {"method": "Calculated by the harmonic theory of Allen and Feldman, in r²SCAN+rVV10 without spin, by our plane-wave PAW DFT code. That relaxed the cell's atoms again at its volume, to 0.003 eV/Å, and found its force constants by perturbation theory, at 500 eV and Γ. They were interpolated to 4×4×4 wavevectors, with the long-ranged forces of the Born charges. A mode's diffusivity sums its couplings to the others by the heat flux, and we gave that sum's delta function a Gaussian's standard deviation of 1.3 meV, which is four spacings of the lower half of the modes. The modes have Bose–Einstein statistics, and the structure is frozen at every temperature. Anharmonicity, the long free paths of sound waves, any electrons' heat and a film's interfaces are left out.", "known_error": "It usually reads low, and it failed its check on films. For about 55 bulk oxide glasses at room temperature, it gave a median 0.8 of the measured value, and 0.65 to 1.1 for eight in ten. About a quarter of those were measured as diffusivities, which we multiplied by our own heat capacities. For 19 oxide and nitride films the median was 0.8 too, but that range was 0.5 to 1.6, and it predicted the changes between one laboratory's films no better than assuming none. In–Zn and In–Ga–Zn oxides read 0.45 to 0.75, and no oxide of Hf or Zr could be checked. Other temperatures are nearly unchecked, and the cold values can be much lower still, as Si₃N₄'s was at 100 K.", "at_300_k_w_per_m_k": 0.835, "along_x_y_and_z_at_300_k_w_per_m_k": [0.806, 0.874, 0.826], "by_temperature_w_per_m_k": {"100 K": 0.425, "150 K": 0.582, "200 K": 0.695, "250 K": 0.777, "300 K": 0.835, "400 K": 0.909, "500 K": 0.95, "600 K": 0.975}}, "dielectric_response": {"method": "Perturbation theory in r²SCAN+rVV10 by our DFT code, on a shifted 2×2×2 mesh, with the ions' part from the harmonic modes at Γ. One soft mode can dominate that part in a cell.", "known_error": "These weren't themselves checked against measurements. In 356 oxide cells both constants were a median 2% above those of a method in VASP, whose static constant erred by about 25% against measured oxides. That one was 1.6 to 1.8 times too high for five of nine films with much La or Zr, and only 0.4 to 0.6 of the four highest measured constants, those of Nb₂O₅, SrTa₂O₆, LaLuO₃ and a bismuth borate.", "electronic_dielectric_constant": 3.69, "static_dielectric_constant": 13.5, "mean_born_charges_e": {"Al": 2.84, "Ga": 3.05, "In": 3.3, "O": -1.99, "Sn": 3.92}}, "run_times": ["r²SCAN+rVV10 relaxation, perturbation theory with a field and Allen–Feldman sums in our DFT code (96 atoms): 471 s on 16 vCPUs (AMD EPYC)."]}